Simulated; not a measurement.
{"formula": "ZnAt2", "space_group": "P4_2/nmc", "property": "refractive index and optical absorption", "method": {"name": "r²SCAN+rVV10 by independent particles, moved to HSE06's gap, without excitons, local fields, phonons or spin–orbit coupling", "program": "dft", "known_error": "In our test on PbTe, whose gap spin–orbit coupling nearly closes, this method falsely made it a solar cell of 28% efficiency."}, "notes": ["Local fields would lower the index and the absorption most for light polarised perpendicular to its layers. In our tests on four layered semiconductors, that index less the one within the layers was 0.2 to 0.6 too high, so a large birefringence may be half the real one, and a small one many times too small or of the wrong sign. If p, d or f levels of At form a band edge, spin–orbit coupling mixes them, which can shrink the spread between polarisations.", "The onsets share the error of HSE06's gap. We have no test against measurement on compounds of Po or At, and in our tests on 56 of Tl, Pb or Bi, HSE06 without spin–orbit coupling missed the measured gap by 0.5 eV on average, and was usually too wide.", "The remaining notes are on the crystal's structure and ground state.", "Nearly all the compounds of At from which the hull is built are copies of like elements' compounds, so a missing competing phase is likelier than usual.", "Spin–orbit coupling, left out unless a result names it, is strong in At. In our r²SCAN tests it raised four astatides' formation energies by 0.2 eV per At atom, lowered KAtF₄'s by as much, and narrowed the astatides' gaps by up to 0.9 eV.", "The gap in r²SCAN+rVV10 is typically 20 to 30% too narrow, by our tests.", "With spin–orbit coupling a gap in r²SCAN+rVV10 is usually too narrow, so it needn't be nearer the real one than the gap without."], "caution": "Some of these results are doubtful; see the notes after them.", "values": {"refractive_index_at_long_wavelengths": 2.33, "electronic_permittivity": 5.41, "refractive_index_at_589_nm": 2.52, "refractive_index_at_589_nm_by_polarisation": {"across c": 2.53, "along c": 2.51}, "birefringence_at_long_wavelengths": 0.016, "birefringence_at_589_nm": 0.026, "abbe_number": null, "onset_of_direct_absorption_at_1_per_μm_eV": 2.24, "onset_above_band_gap_eV": 0.07, "onset_of_direct_absorption_at_10_per_μm_eV": 3.34, "direct_absorption_at_589_nm_per_μm": 0, "efficiency_of_an_ideal_solar_cell_0.5_μm_thick_by_direct_absorption_percent": 16.2}, "structure": {"origin_choice": 2, "cell": {"a": 4.265, "c": 12.774}, "sites": [["Zn", "2a", 0.75, 0.25, 0.75], ["At", "4d", 0.25, 0.25, 0.1184]], "relaxed_in": "r²SCAN+rVV10", "starting_structure": "a guess, made by putting other elements into another crystal's structure, with its cell estimated from like compounds, by learned potentials and a fit to DFT's volumes"}, "ground_state": {"method": "r²SCAN+rVV10", "program": "dft", "energy_above_hull_meV_per_atom": 0, "magnetic_order": "none"}, "notes_on_the_results": {"notes": ["Spin–orbit coupling takes much of HSE06's gap, so this spectrum, which lacks it, may be far from the real one.", "Every transition is moved up by 0.47 eV, which makes the least direct gap 2.17 eV, as in HSE06. That is also its band gap.", "The transition across r²SCAN+rVV10's least direct gap, at Γ, is allowed: its Kane energy 2|p|²/m is 4.37 eV, as a mean over polarisations (6.6 across c and 0.00 along c). That is summed over the 2 transitions within about 0.03 eV of the lowest.", "Some polarisation reaches 1 per μm at 2.21 eV, and at 2.59 eV all of them do, a spread of 0.38 eV. By axis, it is first reached at 2.21 eV across c and 2.59 eV along c.", "Up to 9 eV, the mean ε₂, smoothed by 0.1 eV, has peaks of 6.7 at 4.3 eV, 7.0 at 5.3 eV, 9.0 at 6.8 eV and 7.4 at 8.0 eV.", "The mean index rises by 0.1541 from 656 to 486 nm, for an Abbe number of 9.9, which doesn't count, since the crystal absorbs at or near those wavelengths.", "Sunlight (AM1.5G) offers 11.2 mA/cm² above the band gap of 2.17 eV, of which a film 500 nm thick on a mirror, with no reflection at its front, absorbs 9.5. With only the radiative loss of a perfect absorber with that gap, a film's efficiency would be 16.2%.", "Spin–orbit coupling, which is left out, narrows the least direct gap by 0.95 eV, and may move the onsets by as much. The absorption at 589 nm could then be much stronger. A solar cell's efficiency could be far from this one."]}, "run_times": {"this_property": ["HSE06 single point with band energies (6 atoms, 36 k-points, bands at 2 k-points): 17 s on 16 vCPUs (AMD EPYC).", "r²SCAN+rVV10 single point with independent-particle optics, 2 runs (6 atoms, 100 k-points): 21 s (1 k-point for the optics, 14 empty bands) and 4.0 min (40 empty bands, k·p interpolation between the k-points) on 4 vCPUs (Intel Xeon).", "Together these used 22 vCPU-minutes."]}}